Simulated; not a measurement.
{"formula": "Pd4Cu4Au", "space_group": "I4/mmm", "property": "electric field gradients and quadrupole couplings", "method": {"name": "r²SCAN", "program": "our DFT code", "known_error": "These runs use's own PAW data, which differ from the ground state's."}, "notes": ["The gradients are for atoms at rest. Vzz is the tensor's principal value of largest size. A coupling is the size of eQVzz/h, for the isotope's tabulated quadrupole moment Q (Stone, IAEA, INDC(NDS)-0833, 2021).", "Spin–orbit coupling is left out, which can move the gradients at and beside Au. In our tests it moved some heavy elements' by next to nothing, and Bi's in Bi₂Se₃ by over half."], "caution": "Some of these results are doubtful; see the notes after them.", "structure": {"cell": {"a": 8.013, "c": 3.867}, "sites": [["Pd", "8h", 0.3289, 0.3289, 0], ["Cu", "8i", 0.3429, 0, 0], ["Au", "2a", 0, 0, 0]], "relaxed_in": "r²SCAN", "starting_structure": "a calculated one from the Alexandria database"}, "values": {"sites": {"Pd": {"Vzz_1e21_V_per_m2": -1.02, "asymmetry": 0.78, "isotope": "105Pd", "quadrupole_coupling_size_MHz": 16.3, "highest_NQR_line_MHz": 4.48}, "Cu": {"Vzz_1e21_V_per_m2": -1.18, "asymmetry": 0.43, "isotope": "63Cu", "quadrupole_coupling_size_MHz": 6.27, "highest_NQR_line_MHz": 3.23}, "Au": {"Vzz_1e21_V_per_m2": -5.15, "asymmetry": 0.0, "Vzz_axis": "along c", "isotope": "197Au", "quadrupole_coupling_size_MHz": 68.1, "highest_NQR_line_MHz": 34.0}}}, "ground_state": {"method": "r²SCAN", "program": "our DFT code", "energy_above_hull_meV_per_atom": 51, "magnetic_order": "none"}, "notes_on_the_results": {"notes": ["By Löwdin's projections in our DFT code, Au's d orbitals hold 9.70 electrons, and dxy + dx²−y² − (dxz + dyz)/2 − dz² is +0.02, with z along the axis of Vzz. These counts move charge from anions to cations, so they compare only between sites with like neighbours, and to about 0.03 electron. A positive imbalance makes Vzz more positive, but uneven p orbitals, which aren't counted, often outweigh it.", "The gradient at Pd is what is left of large parts that cancel. In our repeats of gradients over 0.3 × 10²¹ V/m² that passed our other checks, our DFT code's and VASP's sizes differed by over a quarter at 3 of 36 sites of Pd.", "The gradient at Au is less sure than the known error says. Those of linear gold(I) were 11 to 38% too small, and those of square-planar gold(III) up to 1.9 mm/s off, most of all where the measured one is near zero.", "At Pd and Cu, a coarser mesh of k-points may change the gradient by up to a quarter, or by 0.04 × 10²¹ V/m² where it is small."]}, "run_times": {"this_property": ["Our DFT code, r²SCAN single point with electric field gradients (9 atoms, 3,000 k-points): 48 s on 4 vCPUs (Intel Xeon).", "Our DFT code, r²SCAN single point with electric field gradients on a coarser k-mesh as a check (9 atoms, 1,536 k-points): 24 s on 4 vCPUs (Intel Xeon).", "Our DFT code, r²SCAN single point (9 atoms, 648 k-points): 30 s on 4 vCPUs (AMD EPYC).", "Together these used 6.8 vCPU-minutes."]}}